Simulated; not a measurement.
{"title": "Co-reactant's ligand exchange, on hydroxylated monoclinic HfO₂(-111), with 2.3 terminal OH and 2.3 bridging OH per nm²: first Hf(MeCp)₂Me(OMe) binds at O–H and loses Me as CH₄; and in this step H₂O replaces the grafted group's OMe with OH, releasing MeOH", "sort": "co-reactant's ligand exchange", "process": "Steps of this sort occur in a co-reactant's half-cycle of atomic layer deposition. These molecules and this surface are one of many combinations that were calculated for comparison, and need not be a working process.", "equation": "O–Hf(MeCp)₂(OMe)* + H₂O → O–Hf(MeCp)₂(OH)* + MeOH", "notation": "A star marks what is bound to the surface. The atoms before a grafted atom count the surface's hydrogens that its ligands have taken, and it may be bonded to more. MeCp is methylcyclopentadienyl, Me is methyl and OMe is methoxo.", "surface": "hydroxylated monoclinic HfO₂(-111), with 2.3 terminal OH and 2.3 bridging OH per nm², carrying the product of O–H* + Hf(MeCp)₂Me(OMe) → O–Hf(MeCp)₂(OMe)* + CH₄. Its Hf atom is bonded to one O of the face's own", "molecules": ["Hf(MeCp)₂Me(OMe), methoxo(methyl)bis(methylcyclopentadienyl)hafnium", "H₂O, water", "MeOH, methanol"], "series": [{"series": "on several surfaces: first Hf(MeCp)₂Me(OMe) binds at X–H and loses Me as CH₄; and in this step H₂O replaces the grafted group's OMe with OH, releasing MeOH", "what_changes": "the surface", "here": "hydroxylated monoclinic HfO₂(-111), with 2.3 terminal OH and 2.3 bridging OH per nm²"}], "method": {"slab": "The slab was cut from the bulk crystal, with 3 trilayers, of which the lowest is held. Water was split on it, at places that were sought with the learned potential PET-MAD and ranked in r²SCAN+rVV10. Its back has the same ending, which is held too. The cell has r²SCAN+rVV10's own lattice constants. A terminal OH can lean over to bridge two Hf at almost no change of energy, so an adsorbate can move it. On the like face of ZrO₂ every OH is bridging. For this record DFT relaxed all but the 45 held atoms of the slab's 157 (Hf₃₇C₁₃H₂₈O₇₉), in a periodic cell of 11.87 by 12.09 Å at 114° (1.31 nm²) that is 30 Å high.", "dft": "Plane-wave PAW DFT in our DFT code, with a cutoff of 540 eV (around which the plane waves fade out), the Γ point alone, Gaussian smearing of 0.01 eV and a dipole correction. Each gas is one molecule in a box, at the same cutoff. Structures were converged on r²SCAN+rVV10's own forces, to 0.03 eV/Å unless a doubt says otherwise, by our optimiser, in which a learned potential only chooses the next point. Each energy is then a single point with a search for lower electronic states, magnetic ones included. The values in HSE06-D3(BJ), rev-vdW-DF2, RPBE and ωB97M-V are such single points on r²SCAN+rVV10's structures, and not those methods' own minima or saddles. RPBE has no dispersion term, so can put a state that dispersion binds, as it does a large adsorbed molecule, far too high.", "search": "Paths were searched with the potential PET-MAD (PET-MAD-S 1.6, learned from r²SCAN without spin), with D3(BJ) added. From 3 choices of reacting atoms it relaxed 250 poses with the bonds half made, tried to climb from 35 of them to saddles, and drove the bonds from 20 other starts, and found 12 paths, repeats included. The choices were of these sorts: at the grafted Hf, with the molecule's hydrogen going straight to the OMe; at the grafted Hf, with the molecule's proton passed on by an OH bonded to two Hf; at the grafted Hf, with the molecule's proton passed on by an OH bonded to one Hf. A second learned potential made 170 further searches for saddles and relaxed 200 poses of the adsorbed gas. The path that is given began as the second potential's proposal. 9 of the lowest paths were then tried in DFT. The record gives one that runs downhill from the gas if there is one, and otherwise the lowest, preferring those without side reactions. Each saddle has a negative curvature in DFT, and was followed down on both sides. A lower path, or another reaction altogether, may exist. Any barrier between the gas and the path's start wasn't searched for in DFT.", "zero_point_terms": "They are harmonic, from the vibrations of 10 atoms at and around the reacting bonds, with all the others held. Each is for r²SCAN+rVV10's own states, and needn't suit a method whose value is between others.", "warnings": "The optimiser's points go through the program's interface for dynamics, which can warn of a trajectory's energy whenever the search jumps to an unrelated structure. A real change of electronic state at a given structure shows against its single point, and is then listed as a doubt."}, "known_errors": ["This sort of step missed our check against measurements. Against 4 measured apparent activation energies, of silanes with silica's OH and of water with Al–CH₃, with zero-point terms added, r²SCAN+rVV10 was off by 0.27 eV on average (31% of their mean size), and too low in 2. On the same structures the error was 0.26 eV (30%) in HSE06-D3(BJ), 0.28 eV (33%) in rev-vdW-DF2, 0.48 eV (56%) in RPBE. Of 5 differences over 0.3 eV between those cases, r²SCAN+rVV10 had the right sign in 3, and was off by 0.45 eV (55%) on average. One reference was measured in supercritical CO₂, and one is our slope through two measured rates. No barrier of a metal precursor, or on a nitride, was checked. As a rough test of energies, one molecule's ligand exchanges in r²SCAN+rVV10 released this share of a whole cycle's measured heat, which includes the film's condensation: 72% for Al₂O₃.", "In 97 random steps of this kind, searched with one potential, a second search with twice the tries found a path more than 0.1 eV lower, or one with no barrier, in 16, where barriers averaged 0.9 eV. Three slower ones hadn't ended, and neither search can find a mechanism that wasn't among its routes.", "On our structures, mostly of non-metals, VASP's single points repeated 133 of r²SCAN+rVV10's barriers to 0.008 eV on average (1% of their mean size), and 159 reaction energies to 0.012 eV (1%). A finer k-mesh moved such values by under 0.01 eV on average (under 1%), and by 0.17 eV at most.", "Energies are electronic ones, extrapolated to no smearing, with no zero-point, thermal or entropy terms and no spin–orbit coupling. They hold for this slab and coverage, and the slab's size wasn't varied for this case."], "doubts": ["Some of these results are doubtful; see the notes after them."], "reacting_bonds": {"site_and_mechanism": "at the grafted Hf, with the molecule's hydrogen going straight to the OMe", "bonds_to_form": ["H159–O154", "Hf126–O158"], "bonds_to_break": ["O158–H159"], "bonds_free_to_break_or_stay": ["Hf107–O154", "Hf126–O154"]}, "outcome": "One saddle was found on the path.", "values": [{"quantity": "barrier", "definition": "The energy of the saddle less that of the adsorbed complex. The path itself starts 0.86 eV above the latter, and no barrier between those two was calculated.", "eV": {"r²SCAN+rVV10": 1.63, "HSE06-D3(BJ)": 1.63, "rev-vdW-DF2": 1.48, "RPBE": 1.0, "ωB97M-V": 1.79}, "agreement": "The slab's 4 methods with dispersion span 0.31 eV, or 19% of r²SCAN+rVV10's value.", "zero_point_term_to_add_eV": {"r²SCAN+rVV10": -0.06}}, {"quantity": "saddle's energy from the gas", "definition": "The energy of the saddle less that of the reactants apart. It's negative where the saddle lies below the gas's level.", "eV": {"r²SCAN+rVV10": 0.35, "HSE06-D3(BJ)": 0.46, "rev-vdW-DF2": 0.38, "RPBE": 0.48, "ωB97M-V": 0.52}, "agreement": "The slab's 4 methods with dispersion agree on the sign, and span 0.17 eV, or 49% of r²SCAN+rVV10's value. RPBE, without dispersion, has the same sign as r²SCAN+rVV10.", "zero_point_term_to_add_eV": {"r²SCAN+rVV10": 0.08}}, {"quantity": "reverse barrier", "definition": "The energy of the saddle less that of the path's end.", "eV": {"r²SCAN+rVV10": 0.93, "HSE06-D3(BJ)": 1.04, "rev-vdW-DF2": 0.86, "RPBE": 0.67, "ωB97M-V": 1.05}, "agreement": "The slab's 4 methods with dispersion span 0.19 eV, or 20% of r²SCAN+rVV10's value.", "zero_point_term_to_add_eV": {"r²SCAN+rVV10": -0.01}}, {"quantity": "adsorption energy", "definition": "The energy of the adsorbed complex less that of the reactants apart. It's negative where the gas binds, before it reacts. Only places near the reacting sites were searched.", "eV": {"r²SCAN+rVV10": -1.28, "HSE06-D3(BJ)": -1.17, "rev-vdW-DF2": -1.1, "RPBE": -0.52, "ωB97M-V": -1.26}, "agreement": "The slab's 4 methods with dispersion agree on the sign, and span 0.18 eV, or 14% of r²SCAN+rVV10's value. RPBE, without dispersion, has the same sign as r²SCAN+rVV10.", "zero_point_term_to_add_eV": {"r²SCAN+rVV10": 0.14}}, {"quantity": "reaction energy", "definition": "The energy of the products apart less that of the reactants apart. It's negative where the step releases energy. The surface after was relaxed from this path's end, and may not be in its lowest form.", "eV": {"r²SCAN+rVV10": 0.02, "HSE06-D3(BJ)": 0.0, "rev-vdW-DF2": -0.01, "RPBE": -0.41, "ωB97M-V": 0.08}, "agreement": "The slab's 4 methods with dispersion lie on both sides of zero, and span 0.09 eV.", "zero_point_term_to_add_eV": {"r²SCAN+rVV10": 0.04}}, {"quantity": "reaction energy to the lowest product found", "definition": "The same equation's energy, to the lowest product of a separate search over sites and conformers, which a learned potential proposed and DFT relaxed. No path to that product was calculated. This case's series take this value. Its route or site, before it relaxed: at the grafted Hf, with the molecule's hydrogen going straight to the OMe. In it Hf107 is bonded to O96, O83, O85, O116, O109, O158 and O114; O158 is bonded to H160, Hf126 and Hf107.", "eV": {"r²SCAN+rVV10": -0.18, "HSE06-D3(BJ)": -0.21, "rev-vdW-DF2": -0.2, "RPBE": -0.58, "ωB97M-V": -0.15}, "agreement": "The slab's 4 methods with dispersion agree on the sign, and span 0.06 eV, or 33% of r²SCAN+rVV10's value. RPBE, without dispersion, has the same sign as r²SCAN+rVV10."}, {"quantity": "reaction energy before anything leaves", "definition": "The energy of the path's end less that of the reactants apart.", "eV": {"r²SCAN+rVV10": -0.58, "HSE06-D3(BJ)": -0.57, "rev-vdW-DF2": -0.48, "RPBE": -0.19, "ωB97M-V": -0.52}, "agreement": "The slab's 4 methods with dispersion agree on the sign, and span 0.10 eV, or 17% of r²SCAN+rVV10's value. RPBE, without dispersion, has the same sign as r²SCAN+rVV10.", "zero_point_term_to_add_eV": {"r²SCAN+rVV10": 0.09}}, {"quantity": "desorption energy of what leaves", "definition": "The energy of the products apart less that of the path's end. It includes the surface's relaxation afterwards, and no barrier to it was searched for.", "eV": {"r²SCAN+rVV10": 0.59, "HSE06-D3(BJ)": 0.57, "rev-vdW-DF2": 0.47, "RPBE": -0.22, "ωB97M-V": 0.61}, "agreement": "The slab's 4 methods with dispersion agree on the sign, and span 0.14 eV, or 24% of r²SCAN+rVV10's value. RPBE, without dispersion, has the opposite sign to r²SCAN+rVV10.", "zero_point_term_to_add_eV": {"r²SCAN+rVV10": -0.06}}], "notes": ["No rate is given, since the barrier or the vibrations that were calculated don't support one."], "states": {"about": "All of these are r²SCAN+rVV10's, unless a key names another method. An atom's number is its place in the cell, and a bonded neighbour is any atom within about 1.3 times the sum of the covalent radii, which at a saddle can be a mere contact. Energies count from the surface before the step, with any arriving gas far away. An imaginary wavenumber is from DFT's curvature along a direction that the optimiser's model gave, so its size is a lower limit. Stiff vibrations are the harmonic ones above 1300 cm⁻¹, of the atoms around the reacting bonds alone. A slab's gap and edges are those of the whole thin slab at its k-points, surface states and underside included, so they aren't the material's own. Where a molecule has no bound empty level, its LUMO is a state of its box. The dipole is the whole cell's, and is positive where its positive end is on top.", "in_order": [{"state": "the surface before the step", "is": "a minimum", "lengths_Å": {"Hf107–O154": 2.24, "Hf126–O154": 2.11}, "stiff_vibrations_per_cm": [1469, 1499, 1519, 2997, 3070, 3088], "bonded_neighbours_Å": {"Hf107": "O96 2.08, O83 2.10, O85 2.15, O109 2.16, O116 2.17, O154 2.24, O114 2.25", "Hf126": "O120 1.93, O154 2.11, 10 C at 2.48 to 2.64", "O154": "C153 1.44, Hf126 2.11, Hf107 2.24"}, "bader_charges_e": {"Hf107": 2.76, "Hf126": 2.39, "O154": -1.24}, "gap_eV": {"r²SCAN+rVV10": 4.03, "HSE06-D3(BJ)": 4.83}, "band_edges_from_the_vacuum_eV": {"r²SCAN+rVV10": {"highest_filled": -5.33, "lowest_empty": -1.31}, "HSE06-D3(BJ)": {"highest_filled": -5.75, "lowest_empty": -0.92}}, "dipole_e_Å": 0.66}, {"state": "the arriving gas", "is": "a molecule of H₂O", "lengths_Å": {"O158–H159": 0.96}, "stiff_vibrations_per_cm": [1642, 3811, 3913], "bonded_neighbours_Å": {"O158": "H159 0.96, H160 0.96", "H159": "O158 0.96"}, "bader_charges_e": {"O158": -1.13, "H159": 0.57}, "homo_lumo_gap_eV": {"r²SCAN+rVV10": 7.22, "HSE06-D3(BJ)": 7.97}}, {"state": "the adsorbed complex", "is": "a minimum off the path, the lowest that was found with the gas whole, which may lie at another site", "energy_eV": -1.28, "lengths_Å": {"O158–H159": 1.0, "O158–Hf102": 2.33, "H159–O121": 1.69}, "bonded_neighbours_Å": {"Hf102": "O81 2.04, O114 2.09, O104 2.12, O96 2.15, O110 2.18, O90 2.24, O158 2.33", "O121": "H124 0.96, Hf98 2.09", "O158": "H160 0.97, H159 1.00, Hf102 2.33", "H159": "O158 1.00"}, "bader_charges_e": {"Hf102": 2.73, "O121": -1.27, "O158": -1.25, "H159": 0.64, "sum over the atoms from the gas": 0.01}, "gap_eV": {"r²SCAN+rVV10": 4.04, "HSE06-D3(BJ)": 4.83}, "dipole_e_Å": 0.7, "other_bonds_since_the_reactants": "Hf102–O158 formed"}, {"state": "the path's start", "is": "a minimum", "energy_eV": -0.42, "lengths_Å": {"H159–O154": 1.5, "Hf126–O158": 3.76, "O158–H159": 1.02, "Hf107–O154": 4.29, "Hf126–O154": 2.02}, "other_bonds_since_the_reactants": "Hf107–O158 formed"}, {"state": "the saddle", "is": "a saddle", "energy_eV": 0.35, "lengths_Å": {"H159–O154": 1.05, "Hf126–O158": 2.63, "O158–H159": 1.37, "Hf107–O154": 4.29, "Hf126–O154": 2.27}, "angles_deg": {"O158–H159–O154": 149, "Hf107–O154–H159": 16, "Hf126–O154–H159": 87, "H159–O158–Hf126": 68, "O154–Hf126–O158": 56}, "imaginary_wavenumber_per_cm": 54, "bonded_neighbours_Å": {"Hf107": "O96 2.05, O83 2.09, O158 2.12, O85 2.12, O109 2.22, O116 2.23, O114 2.25", "Hf126": "O120 1.93, O154 2.27, O158 2.63, 10 C at 2.48 to 2.66", "O154": "H159 1.05, C153 1.43, Hf126 2.27", "O158": "H160 0.97, Hf107 2.12, Hf126 2.63", "H159": "O154 1.05"}, "bader_charges_e": {"Hf107": 2.75, "Hf126": 2.39, "O154": -1.24, "O158": -1.28, "H159": 0.65}, "gap_eV": {"r²SCAN+rVV10": 4.09, "HSE06-D3(BJ)": 4.85}, "dipole_e_Å": 0.79, "other_bonds_since_the_reactants": "Hf107–O158 formed"}, {"state": "the path's end", "is": "a minimum", "energy_eV": -0.58, "lengths_Å": {"H159–O154": 0.97, "Hf126–O158": 2.13, "O158–H159": 1.95, "Hf107–O154": 4.15, "Hf126–O154": 4.25}, "bonded_neighbours_Å": {"Hf107": "O96 2.06, O83 2.08, O85 2.13, O109 2.17, O116 2.21, O114 2.22, O158 2.26", "Hf126": "O120 1.94, O158 2.13, 10 C at 2.48 to 2.60", "O154": "H159 0.97, C153 1.41", "O158": "H160 0.97, Hf126 2.13, Hf107 2.26", "H159": "O154 0.97"}, "bader_charges_e": {"Hf107": 2.75, "Hf126": 2.38, "O154": -1.16, "O158": -1.3, "H159": 0.6}, "gap_eV": {"r²SCAN+rVV10": 3.99, "HSE06-D3(BJ)": 4.8}, "dipole_e_Å": 0.5, "other_bonds_since_the_reactants": "Hf107–O158 formed"}, {"state": "the surface after the step", "is": "a minimum", "lengths_Å": {"Hf126–O158": 2.1}, "stiff_vibrations_per_cm": [3628], "bonded_neighbours_Å": {"Hf107": "O96 2.06, O83 2.09, O85 2.13, O109 2.18, O116 2.21, O158 2.22, O114 2.23", "Hf126": "O120 1.94, O158 2.10, 10 C at 2.48 to 2.60", "O158": "H160 0.97, Hf126 2.10, Hf107 2.22"}, "bader_charges_e": {"Hf107": 2.75, "Hf126": 2.38, "O158": -1.29}, "gap_eV": {"r²SCAN+rVV10": 4.06, "HSE06-D3(BJ)": 4.87}, "band_edges_from_the_vacuum_eV": {"r²SCAN+rVV10": {"highest_filled": -5.38, "lowest_empty": -1.32}, "HSE06-D3(BJ)": {"highest_filled": -5.81, "lowest_empty": -0.94}}, "dipole_e_Å": 0.63, "other_bonds_since_the_reactants": "Hf107–O158 formed"}, {"state": "the leaving gas", "is": "a molecule of CH₄O", "lengths_Å": {"H159–O154": 0.96}, "stiff_vibrations_per_cm": [1376, 1474, 1495, 1508, 2990, 3036, 3114, 3831], "bonded_neighbours_Å": {"O154": "H159 0.96, C153 1.42", "H159": "O154 0.96"}, "bader_charges_e": {"O154": -1.11, "H159": 0.56}, "homo_lumo_gap_eV": {"r²SCAN+rVV10": 6.43, "HSE06-D3(BJ)": 7.07}}]}, "structures": {"about": "Positions in Å of the reacting groups and the atoms that hold them, with the vacuum along +z. The slab is periodic in its plane, so two bonded atoms may be printed a cell apart. The minima and saddles are r²SCAN+rVV10's.", "the path's start": "O83 0.39 9.89 13.61; O85 -2.40 10.89 13.97; O96 0.64 12.43 14.77; Hf107 -0.62 10.86 15.14; O109 -1.53 8.87 15.32; O114 -1.71 12.77 15.54; O116 1.20 10.03 16.09; Hf126 -3.66 8.91 18.74; C153 -3.22 12.12 19.04; O154 -2.88 10.77 18.78; H155 -4.25 12.35 18.73; H156 -2.56 12.78 18.46; H157 -3.10 12.35 20.10; O158 -0.84 10.95 17.32; H159 -1.68 10.86 17.89; H160 -0.17 10.34 17.66", "the saddle": "O83 0.41 9.91 13.60; O85 -2.39 10.91 13.97; O96 0.65 12.44 14.79; Hf107 -0.62 10.87 15.14; O109 -1.51 8.84 15.23; O114 -1.70 12.80 15.56; O116 1.22 10.03 16.09; Hf126 -2.95 9.68 18.69; C153 -2.14 13.01 19.30; O154 -1.86 11.61 19.17; H155 -2.67 13.38 18.42; H156 -1.20 13.54 19.42; H157 -2.75 13.17 20.19; O158 -1.02 10.68 17.20; H159 -1.30 11.46 18.30; H160 -0.26 10.13 17.43", "the path's end": "O83 0.41 9.94 13.61; O85 -2.39 10.90 13.95; O96 0.64 12.43 14.83; Hf107 -0.64 10.85 15.16; O109 -1.50 8.86 15.22; O114 -1.72 12.75 15.57; O116 1.17 10.04 16.12; Hf126 -2.62 9.46 18.34; C153 -0.08 14.22 17.94; O154 -0.38 13.06 18.67; H155 -0.98 14.62 17.44; H156 0.73 14.05 17.22; H157 0.27 14.98 18.63; O158 -1.12 10.61 17.35; H159 -0.67 12.37 18.06; H160 -0.27 10.18 17.51"}, "notes_on_the_results": {"doubts": ["The path's start lies 0.86 eV above the adsorbed complex. No path up to it was converged, so a higher saddle may lie there. Or a much easier way may start from that complex.", "In the adsorbed complex, from which the barrier counts, the gas is bonded to Hf102 and not to the reacting site. It binds there by 1.28 eV in r²SCAN+rVV10, so much of that value may be its release, and not the reaction's own barrier."]}, "run_times": ["search for the lowest product with the learned potential PET-MAD and D3(BJ), 2 runs (160 to 162 atoms): 434 to 957 s each on 16 vCPUs (AMD EPYC, Intel Xeon).", "first guesses at the step's saddles with the learned potential PET-MAD and D3(BJ), 2 runs (160 to 162 atoms): 542 to 1,048 s each on 16 vCPUs (AMD EPYC).", "relaxations with a learned potential, and not DFT, 3 runs (154 to 160 atoms): 32 to 67 s each on one shared H100.", "checks of the proposed structures with the learned potential PET-MAD and D3(BJ), 3 runs (160 to 162 atoms): 57 to 1,176 s each on 8 vCPUs (AMD EPYC).", "r²SCAN+rVV10 relaxation in our DFT code, with the learned potential PET-MAD choosing the steps, 17 runs (126 to 160 atoms): 46 to 256 s each on 16 vCPUs (AMD EPYC).", "r²SCAN+rVV10 single point in our DFT code, with a search for lower electronic states, 20 runs (126 to 160 atoms): 105 to 413 s each on 16 vCPUs (AMD EPYC, Intel Xeon).", "r²SCAN+rVV10 relaxation of a molecule in our DFT code, with the learned potential PET-MAD choosing the steps (36 atoms): 151 s on 16 vCPUs (AMD EPYC).", "r²SCAN+rVV10 single point of a molecule in our DFT code, with a search for lower electronic states (36 atoms): 60 s on 16 vCPUs (AMD EPYC).", "search for the step's paths with the learned potential PET-MAD and D3(BJ) (160 atoms): 8,831 s on 16 vCPUs (AMD EPYC).", "searches for saddles and their ends with a learned potential, and not DFT, 3 runs (160 atoms): 32 to 588 s each on one shared H100.", "turning groups about their bonds, with no energies: 4 s on 4 vCPUs (AMD EPYC).", "r²SCAN+rVV10 relaxation of a molecule in our DFT code, with the learned potential PET-MAD choosing the steps, 3 runs (3 to 6 atoms): 12 to 36 s each on 8 vCPUs (AMD EPYC, Intel Xeon).", "r²SCAN+rVV10 single point of a molecule in our DFT code, with a search for lower electronic states, 3 runs (3 to 6 atoms): 15 to 111 s each on 8 vCPUs (AMD EPYC, Intel Xeon).", "r²SCAN+rVV10 search for saddles and their ends in our DFT code, with the learned potential PET-MAD choosing the steps (160 atoms): 3,510 s on 16 vCPUs (AMD EPYC).", "rev-vdW-DF2 single point in our DFT code, with a search for lower electronic states, 2 runs (154 to 157 atoms): 118 to 126 s each on 16 vCPUs (AMD EPYC, Intel Xeon).", "RPBE single point in our DFT code, with a search for lower electronic states, 2 runs (154 to 157 atoms): 90 to 105 s each on 16 vCPUs (AMD EPYC, Intel Xeon).", "HSE06-D3(BJ) single point in our DFT code, with a search for lower electronic states, 2 runs (154 to 157 atoms): 23 to 27 s each on one H200.", "ωB97M-V single point in our DFT code, with a search for lower electronic states, 2 runs (154 to 157 atoms): 56 to 62 s each on one H200.", "rev-vdW-DF2 single point of a molecule in our DFT code, with a search for lower electronic states, 2 runs (3 to 6 atoms): 11 to 13 s each on 8 vCPUs (AMD EPYC).", "RPBE single point of a molecule in our DFT code, with a search for lower electronic states, 2 runs (3 to 6 atoms): 6 to 7 s each on 8 vCPUs (AMD EPYC).", "HSE06-D3(BJ) single point of a molecule in our DFT code, with a search for lower electronic states, 2 runs (3 to 6 atoms): 12 to 14 s each on 8 vCPUs (AMD EPYC).", "ωB97M-V single point of a molecule in our DFT code, with a search for lower electronic states, 2 runs (3 to 6 atoms): 34 to 165 s each on 8 vCPUs (AMD EPYC, Intel Xeon).", "rev-vdW-DF2 single points on 4 structures in our DFT code, with a search for lower electronic states (160 atoms): 559 s on 16 vCPUs (AMD EPYC).", "RPBE single points on 4 structures in our DFT code, with a search for lower electronic states (160 atoms): 382 s on 16 vCPUs (AMD EPYC).", "HSE06-D3(BJ) single points on 4 structures in our DFT code, with a search for lower electronic states (160 atoms): 88 s on one H200.", "ωB97M-V single points on 4 structures in our DFT code, with a search for lower electronic states (160 atoms): 190 s on one H200.", "r²SCAN+rVV10 force constants by finite differences in our DFT code, 5 runs (154 to 160 atoms): 430 to 1,454 s each on 16 vCPUs (AMD EPYC).", "r²SCAN+rVV10 force constants by finite differences in our DFT code, 2 runs (3 to 6 atoms): 35 to 66 s each on 8 vCPUs (AMD EPYC)."]}